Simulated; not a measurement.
{"formula": "ScPd9Ga2", "space_group": "P4/mmm", "property": "relaxed structure and formation energy", "method": {"name": "r²SCAN", "program": "dft", "known_error": "On alloys and other crystals with few anions or none in our tests, it missed measured formation enthalpies by 0.05 eV per atom and volumes by 1.5% on average. Its competing phases and elements may have used any of our builds. Put on one zero, their energies agreed within 0.13 meV per atom in nine of ten, but about one magnetic run in fifty ended in another state."}, "notes": ["A learned potential took the relaxation's first steps, and DFT finished it. No distortion of lower symmetry was looked for, except any that an order of spins or orbitals brings, so the crystal may be unstable against one.", "The hull is built from a list of measured and predicted phases of these elements, in the same method. Most of those were relaxed by a learned potential and then loosely by DFT, which in a few left the potential's cell as it was.", "In our tests the cohesive energies of 22 transition metals missed by 0.4 eV per atom on average, and a compound carries its elements' errors in proportion.", "The states at the Fermi level are averaged over about 0.1 eV.", "A label such as Pd1 counts that element's sites, in the structure's order.", "The formation energy is relative to hcp Sc (ferromagnetic in r²SCAN, unlike the real metal; the moments lower that metal by about 40 meV per Sc atom), fcc Pd (ferromagnetic in r²SCAN, unlike the real metal; the moments lower that metal by about 10 meV per Pd atom) and α-Ga.", "Our list of phases has no other structure of this formula, so none was compared."], "values": {"formation_energy_eV_per_atom": -0.596, "energy_above_hull_meV_per_atom": 33, "cohesive_energy_eV_per_atom": 4.48, "band_gap_eV": 0.0, "states_at_fermi_level_per_eV_per_atom": 0.74, "unenhanced_sommerfeld_coefficient_mJ_per_K2_per_mol_of_atoms": 1.73, "density_g_per_cm3": 10.53, "volume_Å3_per_atom": 15.0, "magnetic_order": "none", "dimensions_of_bonding": 3, "is_polar": false, "nearest_neighbours_Å": {"Pd–Ga": 2.72, "Pd–Pd": 2.73, "Sc–Pd": 2.78}, "neighbours": {"Sc": "12 Pd (4 at 2.78 and 8 at 2.81 Å) [cuboctahedron]", "Pd1": "4 Sc at 2.78 Å and 8 Pd at 2.81 Å [cuboctahedron]", "Pd2": "4 Ga at 2.72 Å and 8 Pd (4 at 2.74 and 4 at 2.78 Å) [cuboctahedron]", "Pd3": "8 Pd (4 at 2.73 and 4 at 2.74 Å) and 4 Ga at 2.78 Å [cuboctahedron]", "Pd4": "8 Pd (2 at 2.73, 4 at 2.78 and 2 at 2.81 Å), 2 Ga at 2.75 Å and 2 Sc at 2.81 Å [cuboctahedron]", "Ga": "12 Pd (4 at 2.72, 4 at 2.75 and 4 at 2.78 Å) [cuboctahedron]"}, "shortest_distances_of_other_pairs_Å": {"Ga–Ga": 3.74, "Sc–Sc": 3.94, "Sc–Ga": 3.94}, "lowest_mixture_of_other_formulas": [{"formula": "Pd13Ga5", "space_group": "C2/m", "share_of_atoms": 0.6, "formation_energy_eV_per_atom": -0.558, "structure_is_from": "the Materials Project"}, {"formula": "ScPd3", "space_group": "Pm-3m", "share_of_atoms": 0.2, "formation_energy_eV_per_atom": -0.867, "structure_is_from": "the Materials Project"}, {"formula": "ScPd5", "space_group": "Cmmm", "share_of_atoms": 0.2, "formation_energy_eV_per_atom": -0.607, "structure_is_from": "OQMD"}], "energy_above_that_mixture_meV_per_atom": 33}, "structure": {"cell": {"a": 3.937, "c": 11.619}, "sites": [["Sc", "1a", 0, 0, 0], ["Pd", "1c", 0.5, 0.5, 0], ["Pd", "2e", 0, 0.5, 0.5], ["Pd", "2h", 0.5, 0.5, 0.3355], ["Pd", "4i", 0, 0.5, 0.1731], ["Ga", "2g", 0, 0, 0.339]], "relaxed_in": "r²SCAN", "before_relaxation": {"source": "a calculated one from the Alexandria database", "space_group": "P4/mmm", "cell": {"a": 3.965, "c": 11.777}, "sites": [["Sc", "1a", 0, 0, 0], ["Pd", "1c", 0.5, 0.5, 0], ["Pd", "2e", 0, 0.5, 0.5], ["Pd", "2h", 0.5, 0.5, 0.3354], ["Pd", "4i", 0, 0.5, 0.1725], ["Ga", "2g", 0, 0, 0.3391]]}}, "notes_on_the_results": {"notes": ["The relaxed crystal is itself among the listed phases, one from Alexandria.", "No lower state came from starting with parallel spins."]}, "run_times": {"relaxation_and_ground_state": ["The learned potential PET-MAD, first guess at the structure, which DFT may not use (12 atoms): 11 s on 4 vCPUs (Intel Xeon).", "r²SCAN single point, 5 runs (12 atoms): from 10 s (50 k-points, spin-polarised) to 31 s (486 k-points) on 4 vCPUs (AMD EPYC), summing to 1.8 min.", "r²SCAN relaxation, 2 runs (12 atoms, 4 steps): 10 s (196 k-points) and 10 s (486 k-points) on 16 vCPUs (AMD EPYC).", "r²SCAN single point with band energies (12 atoms, 256 k-points, bands at 126 k-points): 12 s on 16 vCPUs (AMD EPYC).", "Together these used 16 vCPU-minutes."]}}